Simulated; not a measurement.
{"formula": "Pu(TeO3)2", "space_group": "P2_1/c", "property": "relaxed structure and formation energy", "method": {"name": "r²SCAN+U (U = 1 eV on Pu)", "program": "dft", "known_error": "On 18 oxides and halides of Np and Pu in our tests, each left out of the fit of its elements' energies, it missed measured formation enthalpies by 0.04 eV per atom on average, but, partly against estimated enthalpies, it put some halides 0.05 to 0.27 too low."}, "notes": ["The values with spin–orbit coupling rest on a further run, with no atom moved and the spins started along c. All the others leave it out.", "The hull is built from a list of measured and predicted phases of these elements, in the same method. Most of those were relaxed by a learned potential and then loosely by DFT, which in a few left the potential's cell as it was.", "The energies of the metals with a U, and of O₂, F₂ and Cl₂, each have a shift that is fitted to measured formation enthalpies.", "The density takes Pu's mass number as 244.", "A label such as Te1 counts that element's sites, in the structure's order.", "The formation energy is relative to Pu's fitted energy, trigonal Te and O₂'s fitted energy.", "Our list of phases has no other structure of this formula, so none was compared.", "The moments on plutonium are the spins alone, without the orbital moment, which opposes the spin and is usually as large or larger. The real moments on plutonium, and their order, may be quite different, or they may vanish.", "Plutonium has no stable isotope, so this crystal is radioactive.", "The formation energy isn't corrected for spin–orbit coupling.", "In our tests on NpO₂ and PuO₂, the gap in r²SCAN+U was 0.9 to 1.4 eV too narrow (against the measured gaps in McCleskey et al., J. Appl. Phys. 113, 013515, 2013).", "r²SCAN+U can choose the wrong magnetic order, or give one to a crystal that really has none."], "caution": "Some of these results are doubtful; see the notes after them.", "structure": {"cell": {"a": 7.01, "b": 11.145, "c": 8.51, "beta": 123.99}, "sites": [["Pu", "4e", 0.2456, 0.0913, 0.0007], ["Te", "4e", 0.2246, 0.0784, 0.4585], ["Te", "4e", 0.3002, 0.7228, 0.5723], ["O", "4e", 0.0399, 0.0152, 0.7084], ["O", "4e", 0.0614, 0.2236, 0.4004], ["O", "4e", 0.1208, 0.5915, 0.561], ["O", "4e", 0.3413, 0.1088, 0.309], ["O", "4e", 0.4908, 0.5969, 0.5807], ["O", "4e", 0.4741, 0.7524, 0.3343]], "relaxed_in": "r²SCAN+U (U = 1 eV on Pu)", "before_relaxation": {"source": "a measured one from the Crystallography Open Database", "space_group": "P2_1/c", "cell": {"a": 6.994, "b": 11.001, "c": 8.432, "beta": 124.1}, "sites": [["Pu", "4e", 0.2494, 0.0895, 0.0065], ["Te", "4e", 0.223, 0.0742, 0.4607], ["Te", "4e", 0.2996, 0.7264, 0.5674], ["O", "4e", 0.048, 0.02, 0.703], ["O", "4e", 0.071, 0.229, 0.389], ["O", "4e", 0.08, 0.612, 0.517], ["O", "4e", 0.347, 0.101, 0.323], ["O", "4e", 0.482, 0.595, 0.577], ["O", "4e", 0.485, 0.749, 0.34]]}}, "values": {"formation_energy_eV_per_atom": -1.972, "energy_above_hull_meV_per_atom": 2, "band_gap_eV": 1.68, "gap_is_direct": false, "least_direct_gap_eV": 1.7, "density_g_per_cm3": 7.17, "volume_Å3_per_atom": 15.31, "magnetic_order": "ferromagnetic", "kind_of_order_is_decided_in_this_method": false, "net_moment_μB_per_formula_unit": 4.0, "band_gap_with_spin_orbit_eV": 1.78, "dimensions_of_bonding": 3, "is_polar": false, "nearest_neighbours_Å": {"Te–O": 1.87, "Pu–O": 2.23}, "neighbours": {"Pu": "8 O at 2.23 to 2.55 Å", "Te1 and Te2": "3 O at 1.87 to 1.91 Å [TeO₃ trigonal pyramid]", "O1, O2, O4 and O6": "1 Te at 1.87 to 1.90 Å and 1 Pu at 2.23 to 2.44 Å", "O3 and O5": "1 Te at 1.90 to 1.91 Å and 2 Pu at 2.31 to 2.55 Å"}, "shortest_distances_of_other_pairs_Å": {"Pu–Pu": 3.99}, "lowest_mixture_of_other_formulas": [{"formula": "TeO2", "space_group": "P4_32_12", "share_of_atoms": 0.667, "formation_energy_eV_per_atom": -1.155, "structure_is_from": "the Materials Project"}, {"formula": "PuO2", "space_group": "Fm-3m", "share_of_atoms": 0.333, "formation_energy_eV_per_atom": -3.613, "structure_is_from": "the Materials Project"}], "energy_above_that_mixture_meV_per_atom": 2}, "measured": ["Measured at an unlisted temperature: a = 6.994 Å, b = 11.001 Å, c = 8.432 Å and β = 124.10° (Krishnan et al., Journal of Alloys and Compounds, 2000; COD 6000089). The relaxed volume is 2.6% larger. In the measured cell, the relaxed fractional coordinates put the farthest atom 0.39 Å from its measured place.", "Measured: volume 14.92 Å³/atom (diffraction)."], "notes_on_the_results": {"notes": ["DFT reaches this structure both by itself and after a learned potential has taken the relaxation's first steps. No distortion of lower symmetry was looked for, except any that an order of spins or orbitals brings, so the crystal may be unstable against one.", "Another state ties with parallel spins, which are shown by convention.", "The lowest orders that were compared lie within 1 meV per magnetic atom of each other, so in this method the crystal would order only below about 10 K, if at all, unless other pairs of spins couple more strongly.", "Through its 8 O, Pu shares edges with 2 Pu and 1 Te, and corners with 6 Te. Through its 3 O, Te1 shares corners with 3 Pu. Through its 3 O, Te2 shares an edge with 1 Pu, and corners with 3 Pu.", "The relaxed crystal is itself among the listed phases, one from the Materials Project, and the Materials Project or the COD lists a sample in its space group.", "The magnetic order is undecided, since the lowest states are too close to rank with confidence.", "The gap depends on the order: in r²SCAN+U and on the same k-points, another state, with opposed spins and no net moment, has a gap that is 0.15 eV wider.", "Occupations of the f shells' natural orbitals, out of 1 for each spin, with U = 1 eV on Pu: Pu, majority 0.99 × 3, 0.98, 0.15, 0.11, 0.08 and minority 0.11, 0.08, 0.07, 0.06, 0.04, 0.03 × 2. These 5f orbitals are found without spin–orbit coupling, which would mix them, so the real states are combinations of them.", "The electrons with a U may settle in several states, and this is the lowest that a search found in this cell.", "The band gap is indirect, from the zone-boundary point k = (0, 0.5, 0.5) to a point near k = (0.29, 0, −0.58). Both edges of the gap belong to the majority spin. The least direct gap within one spin lies at a point near k = (0.25, 0, −0.5). Here k is in the reciprocal axes of the conventional cell.", "Its band edges weren't searched for again with spin–orbit coupling, so its gap with that may be too wide."]}, "run_times": {"relaxation_and_ground_state": ["The learned potential PET-OMat, first guess at the structure, which DFT may not use (36 atoms): 16 s on 4 vCPUs (AMD EPYC).", "r²SCAN+U single point, 26 runs (spin-polarised): from 21 s (36 atoms, 12 k-points, light settings) to 14 min (36 atoms, 108 k-points) on 16 vCPUs (AMD EPYC), summing to 72 min.", "r²SCAN+U single point (72 atoms, 54 k-points, spin-polarised): 7.5 min on 32 vCPUs (AMD EPYC).", "r²SCAN+U search for the lowest filling of the orbitals, 3 runs (36 atoms, spin-polarised, light settings): from 97 s (4 k-points) to 17 min (6 k-points) on 4 vCPUs (AMD EPYC), summing to 30 min.", "r²SCAN+U relaxation, 2 runs (36 atoms, spin-polarised): 9.6 min (20 k-points, 11 steps) and 17 min (12 k-points, 18 steps) on 16 vCPUs (AMD EPYC).", "r²SCAN+U single point, with its SCF unconverged (36 atoms, 20 k-points, spin-polarised): 3.0 min on 16 vCPUs (AMD EPYC).", "r²SCAN+U single point with band energies, 4 runs (36 atoms, spin-polarised): from 59 s (12 k-points, bands at 18 k-points) to 3.2 min (108 k-points, bands at 35 k-points) on 16 vCPUs (AMD EPYC), summing to 10 min.", "r²SCAN+U+SOC single point with band energies (36 atoms, 12 k-points, bands at 18 k-points): 13 min on 16 vCPUs (AMD EPYC).", "Together these used 39 vCPU-hours."]}}